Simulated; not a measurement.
{"formula": "CuPd2PtO6", "space_group": "Cmmm", "property": "optical response and colour of a metal", "method": {"name": "r²SCAN+U (U = 3 eV on Cu)", "program": "dft", "known_error": "In our tests on 21 metals, its reflectance near 633 nm missed the measured one by 4 percentage points in the median, but by 19 to 28 in copper, TiN and AuAl₂, and in an earlier test by 38 in VN."}, "notes": ["The spectrum is that of independent particles, without local fields or spin–orbit coupling. The free electrons' damping isn't calculated, but taken as 0.1 eV. The transitions between bands are smeared by 0.1 eV, and their lifetimes, which would smooth peaks and dips, are left out.", "A reflectance is a flat surface's at normal incidence, and the colour is that of its mirror reflection in daylight. They and ε are means over polarisations. The film is free-standing and has that mean ε, and the sunlight is AM1.5G. The sphere is far smaller than the wavelength, and a value for a range is a mean over photon energy. The dip is the lowest clear local minimum from 390 to 750 nm, and its place is only rough.", "These are the figures of the magnetic order that is given, and can change much with that order. The plasma energy and colour can be far off if the moments are false.", "The lowest plasmon is taken as the first energy at which ε₁ rises through zero with an ε₂ under 2, or under 5 if that zero is sharp. The strongest peak of energy loss can lie far higher. Over 8 eV ε₁ often grazes zero, so the plasmon can be many eV wide, and another zero could have counted. Its energy hasn't been tested against measurement.", "The remaining notes are on the crystal's structure and ground state.", "r²SCAN+U can choose the wrong magnetic order, or give one to a crystal that really has none."], "caution": "The crystal's structure or ground state is in some doubt; see the notes after the results.", "structure": {"cell": {"a": 7.21, "b": 9.933, "c": 3.08}, "sites": [["Cu", "2a", 0, 0, 0], ["Pd", "4f", 0.25, 0.25, 0.5], ["Pt", "2b", 0.5, 0, 0], ["O", "4j", 0, 0.1449, 0.5], ["O", "8p", 0.2037, 0.3727, 0]], "relaxed_in": "r²SCAN+U (U = 3 eV on Cu)", "starting_structure": "a calculated one from the Open Quantum Materials Database"}, "values": {"unscreened_plasma_energy_of_free_electrons_eV": 1.73, "least_unscreened_plasma_energy_over_polarisations_eV": 0.69, "polarisation_of_plasmon_and_onset": "along c", "lowest_plasmon_eV": 8.44, "interband_onset_eV": null, "reflectance_percent": {"450 nm": 46, "550 nm": 43, "633 nm": 38, "650 nm": 37}, "permittivity_at_633_nm": {"ε1": 12, "ε2": 10}, "dip_in_reflectance": {"wavelength_nm": 660, "reflectance_percent": 36}, "interband_ε2": {"0.5 eV": 3.3, "0.75 eV": 6.2, "1 eV": 9.0, "1.25 eV": 16, "1.5 eV": 15, "2 eV": 12, "3 eV": 14, "5 eV": 4.2}, "colour_CIELAB": {"L*": 71, "a*": -1, "b*": -4, "C*": 4}, "sunlight_absorbed_by_an_opaque_piece_percent": 57, "daylight_through_a_10_nm_film_percent": 30, "width_of_hyperbolic_range_eV": 0.18, "absorption_of_a_small_sphere_in_water_um2_per_um3": {"400 to 700 nm": 13, "700 to 1350 nm": 4.8}, "mean_interband_ε2_from_800_to_2500_nm": 10}, "ground_state": {"method": "r²SCAN+U", "program": "dft", "energy_above_hull_meV_per_atom": 31, "magnetic_order": "ferromagnetic", "kind_of_order_is_decided_in_this_method": false}, "notes_on_the_results": {"notes": ["The free electrons' plasma energy is 1.73 eV (1.3 along a, 0.7 along b and 2.6 along c). The plasmon is given for light polarised along c, where the crystal conducts best. That polarisation's ε₁ first rises through zero at 0.58 eV, but with an ε₂ of 11 that is too damped to count as a plasmon. The lowest zero that is sharp, or has little loss, is the plasmon at 8.44 eV.", "Up to 8 eV, the mean ε₂ of the transitions between bands has local peaks of 17 at 1.4 eV, 16 at 2.6 eV and 5.4 at 6.3 eV. For light polarised along c, the ε₂ of the transitions between bands is already over 1 at 0.3 eV, the lowest energy that is looked at, so no onset is given. A clear window, in which it stays under 1 just above the plasmon, is looked for only where the plasmon lies under 5 eV.", "At 633 nm, depending on the polarisation, it reflects 34% along a, 44% along b and 36% along c, a contrast of 10 points.", "Between 0.5 and 5 eV, a small sphere of it in water absorbs with its most prominent peak at 4.36 eV, where its cross-section for each volume is 76 μm² per μm³ and ε is −3.0 + 4.9i for the polarisation that absorbs most. The sphere's plasmon needs ε₁ near −3.5 and a small ε₂.", "From 0.3 eV, the lowest energy that is looked at, to 0.48 eV the crystal is hyperbolic: ε₁ is negative for one polarisation and positive for another, and in both larger in size than ε₂. The loss matters least at 0.40 eV, where ε is 5.1 + 4.2i along a, 16 + 2.1i along b and −30 + 19i along c. Its upper end is set by the negative ε₁, and just beyond it ε is −11 + 12i along c.", "The remaining notes are on the crystal's structure and ground state.", "The magnetic order is undecided, since the lowest states are too close to rank with confidence.", "The crystal comes out as a metal with its U, which suits insulators: a U favours moments, and an order of charges or orbitals that would open a gap can be missed."]}, "run_times": {"this_property": ["r²SCAN+U single point with independent-particle optics (10 atoms, 768 k-points, 192-point k-mesh for the optics, 107 bands, k·p interpolation between the k-points, spin-polarised): 42 s on 16 vCPUs (AMD EPYC)."]}}